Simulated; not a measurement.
{"formula": "Ru2I5Cl", "space_group": "Amm2", "property": "orbital make-up of the electronic states", "method": {"name": "r²SCAN+rVV10, with Löwdin's projections of the states", "program": "our DFT code", "known_error": "In our tests on 61 crystals, our DFT code and VASP agreed within 0.05 eV on a centre and 1 point on a share nine times in ten, but another choice of orbitals often changes a share by 10 to 60% of itself, and typically moves a centre by 0.1 eV, or by 0.3 for an early metal's d and 0.7 for a metal's p."}, "notes": ["Our DFT code projects the states on free atoms' orbitals, made orthogonal by Löwdin's method, and our own script averages over energy, so counts and shares are approximate.", "A shell's centre is the mean energy of the middle 80% of its filled states, over all its element's atoms, and its marks are the means around their 10% and 90% points. Its count includes its share of the bonds, so a formally empty shell has one too.", "Energies are from the Fermi level, and states are counted down to −12 eV, or −17 for I 5p and Cl 3p. A shell may have gaps between its marks, so its centre is a mean and needn't be a level. Weight in a distant band can pull a mark far out, and the centre too.", "Densities of states are of both spins, and are converged to about 5%, except beside narrow peaks and in dips. Those at the Fermi level are averaged over about 0.1 eV, so beside a steep edge they take in its tail.", "The rest of the states lies in shells that aren't named, such as most elements' outer s, or in no orbital, as between the atoms. Most metals' empty p shells aren't projected on, so their neighbours' counts and shares take in part of that weight.", "These states are calculated without spin–orbit coupling, which would split I 5p.", "The remaining notes are on the crystal's structure and ground state.", "The ground state's two gaps alone don't show whether spin–orbit coupling has inverted the bands."], "caution": "Some of these results are doubtful; see the notes after them.", "values": {"filled_shells": {"Ru 4d": {"electrons_per_atom": 7.0, "centre_eV": -2.37, "lower_mark_eV": -4.9, "upper_mark_eV": -0.3}, "I 5p": {"electrons_per_atom": 5.1, "centre_eV": -2.77, "lower_mark_eV": -4.8, "upper_mark_eV": -0.7}, "Cl 3p": {"electrons_per_atom": 5.3, "centre_eV": -4.06, "lower_mark_eV": -5.5, "upper_mark_eV": -1.3}}, "states_at_the_fermi_level_per_eV_per_atom": 0.13, "mean_states_per_eV_per_atom_in_ranges_from_the_fermi_level": {"−1.5 to 0 eV": 1.14, "−0.3 to 0 eV": 0.97, "0 to 0.3 eV": 0.11, "0 to 1.5 eV": 0.37}, "shares_at_the_fermi_level_percent": {"Ru 4d": 51, "I 5p": 43, "Cl 3p": 4, "the rest": 1}, "states_at_the_fermi_level_per_eV_per_atom_of_its_element": {"Ru 4d": 0.27, "I 5p": 0.092, "Cl 3p": 0.043}}, "structure": {"cell": {"a": 6.106, "b": 12.088, "c": 6.826}, "sites": [["Ru", "4c", 0.2786, 0, 0], ["I", "2a", 0, 0, 0.3053], ["I", "4d", 0, 0.1509, 0.8372], ["I", "4e", 0.5, 0.1611, 0.1715], ["Cl", "2b", 0.5, 0, 0.7145]], "relaxed_in": "r²SCAN+rVV10", "starting_structure": "a calculated one from the Open Quantum Materials Database"}, "ground_state": {"method": "r²SCAN+rVV10", "program": "our DFT code", "energy_above_hull_meV_per_atom": 12, "magnetic_order": "none"}, "notes_on_the_results": {"notes": ["Averaged over about 0.1 eV, the curve that gives the ranges' means has 0.258 at its own Fermi level, so the figures at the Fermi level depend much on how the states are smeared and sampled.", "Within 1.5 eV of the Fermi level the density of states, per eV and atom and averaged over about 0.1 eV, is highest (1.64) at −0.90 eV. It stays above half of that from −1.48 to −0.08 eV. Within 1.5 eV of the Fermi level it is lowest (0.020) at +0.80 eV.", "The remaining notes are on the crystal's structure and ground state.", "The ground state's bands, in r²SCAN+rVV10, touch or overlap only slightly, and that functional can close a real gap."]}, "run_times": {"this_property": ["Our DFT code, r²SCAN+rVV10 single point with density of states (8 atoms, 6×6×6 k-mesh, 11×11×11 k-mesh for the density of states): 35 s on 16 vCPUs (AMD EPYC)."]}}